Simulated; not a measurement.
{"formula": "Hf2RhGa2", "space_group": "C2/m", "property": "relaxed structure and formation energy", "method": {"name": "r²SCAN", "program": "dft", "known_error": "On alloys and other crystals with few anions or none in our tests, it missed measured formation enthalpies by 0.05 eV per atom and volumes by 1.5% on average. Its competing phases and elements may have used any of our builds. Put on one zero, their energies agreed within 0.13 meV per atom in nine of ten, but about one magnetic run in fifty ended in another state."}, "notes": ["The values with spin–orbit coupling rest on a further run, with no atom moved. All the others leave it out.", "The hull is built from a list of measured and predicted phases of these elements, in the same method. Most of those were relaxed by a learned potential and then loosely by DFT, which in a few left the potential's cell as it was.", "In our tests the cohesive energies of 22 transition metals missed by 0.4 eV per atom on average, and a compound carries its elements' errors in proportion.", "The states at the Fermi level are averaged over about 0.1 eV.", "A label such as Hf1 counts that element's sites, in the structure's order.", "The formation energy is relative to hcp Hf, fcc Rh and α-Ga.", "Our list of phases has no other structure of this formula, so none was compared."], "values": {"formation_energy_eV_per_atom": -0.7, "energy_above_hull_meV_per_atom": 66, "cohesive_energy_eV_per_atom": 5.47, "band_gap_eV": 0.0, "states_at_fermi_level_per_eV_per_atom": 0.47, "unenhanced_sommerfeld_coefficient_mJ_per_K2_per_mol_of_atoms": 1.11, "density_g_per_cm3": 11.3, "volume_Å3_per_atom": 17.61, "magnetic_order": "none", "formation_energy_with_spin_orbit_eV_per_atom": -0.701, "band_gap_with_spin_orbit_eV": 0.0, "states_at_fermi_level_with_spin_orbit_per_eV_per_atom": 0.47, "dimensions_of_bonding": 3, "is_polar": false, "nearest_neighbours_Å": {"Rh–Ga": 2.46, "Hf–Rh": 2.78, "Hf–Ga": 2.79}, "neighbours": {"Hf1": "6 Ga (2 at 2.79, 2 at 2.87 and 2 at 2.94 Å), 4 Rh (1 at 2.88, 2 at 2.95 and 1 at 3.38 Å) and 4 Hf (1 at 3.27, 1 at 3.40 and 2 at 3.52 Å) [1 more Ga at 3.37 Å]", "Hf2": "2 Rh at 2.78 Å, 6 Ga at 2.85 to 2.97 Å and 6 Hf at 3.27 to 3.74 Å", "Rh": "4 Ga (2 at 2.46, 1 at 2.54 and 1 at 2.57 Å) and 6 Hf (5 at 2.78 to 2.95 and 1 at 3.38 Å)", "Ga1": "3 Rh (2 at 2.46 and 1 at 2.57 Å), 1 Ga at 2.51 Å and 5 Hf (2 at 2.87, 1 at 2.90 and 2 at 2.94 Å)", "Ga2": "1 Rh at 2.54 Å, 1 Ga at 2.55 Å and 7 Hf at 2.79 to 2.97 Å"}, "shortest_distances_of_other_pairs_Å": {"Rh–Rh": 3.63}, "lowest_mixture_of_other_formulas": [{"formula": "HfRhGa", "space_group": "P-62m", "share_of_atoms": 0.6, "formation_energy_eV_per_atom": -0.873, "structure_is_from": "the Materials Project"}, {"formula": "HfGa", "space_group": "I4_1/amd", "share_of_atoms": 0.4, "formation_energy_eV_per_atom": -0.604, "structure_is_by_analogy": true}], "energy_above_that_mixture_meV_per_atom": 66}, "structure": {"cell": {"a": 10.095, "b": 3.985, "c": 9.707, "beta": 115.61}, "sites": [["Hf", "4i", 0.0051, 0, 0.1775], ["Hf", "4i", 0.1832, 0, 0.6205], ["Rh", "4i", 0.2863, 0, 0.1686], ["Ga", "4i", 0.3625, 0, 0.9482], ["Ga", "4i", 0.4603, 0, 0.608]], "relaxed_in": "r²SCAN", "before_relaxation": {"source": "a calculated one from the Alexandria database", "space_group": "C2/m", "cell": {"a": 10.165, "b": 3.979, "c": 9.815, "beta": 115.36}, "sites": [["Hf", "4i", 0.0066, 0, 0.1784], ["Hf", "4i", 0.1835, 0, 0.6216], ["Rh", "4i", 0.2886, 0, 0.1716], ["Ga", "4i", 0.3629, 0, 0.9497], ["Ga", "4i", 0.4577, 0, 0.6064]]}}, "notes_on_the_results": {"notes": ["DFT reaches this structure both by itself and after a learned potential has taken the relaxation's first steps. No distortion of lower symmetry was looked for, except any that an order of spins or orbitals brings, so the crystal may be unstable against one.", "The HfGa in the mixture lies 29 meV per atom below a measured form, which is in space group Pbcm (COD 1522450).", "No lower state came from starting with parallel or opposed spins."]}, "run_times": {"relaxation_and_ground_state": ["The learned potential PET-MAD, first guess at the structure, which DFT may not use (10 atoms): 9 s on 4 vCPUs (Intel Xeon).", "r²SCAN single point, 3 runs (10 atoms): from 18 s (200 k-points, light settings) to 39 s (64 k-points, spin-polarised) on 4 vCPUs (Intel Xeon), summing to 84 s.", "r²SCAN single point, 9 runs: from 8 s (10 atoms, 200 k-points, spin-polarised, light settings) to 28 s (20 atoms, 100 k-points, spin-polarised, light settings) on 16 vCPUs, summing to 2.4 min.", "r²SCAN relaxation, 2 runs (10 atoms): 27 s (100 k-points, 5 steps) and 43 s (240 k-points, 14 steps) on 16 vCPUs.", "r²SCAN single point with band energies (10 atoms, 288 k-points, bands at 346 k-points): 14 s on 16 vCPUs (AMD EPYC).", "r²SCAN single point with density of states (10 atoms, 135 k-points, 1,080-point k-mesh for the density of states): 10 s on 16 vCPUs (AMD EPYC).", "r²SCAN+SOC single point with density of states (10 atoms, 135 k-points, 1,080-point k-mesh for the density of states): 1.7 min on 16 vCPUs (Intel Xeon).", "Together these used 96 vCPU-minutes."]}}